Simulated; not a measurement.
{"formula": "RbZnO", "space_group": "Immm", "property": "band gap", "method": {"name": "HSE06, without phonons or spin–orbit coupling, but for the values that name the coupling", "program": "dft", "known_error": "In our tests on 31 oxides and halides of Zn, Cd, Ga, In, Ge, Sn or Sb, HSE06's gap was nearly always narrower than the measured one, by 0.55 eV on average."}, "notes": ["Coordinates of k are in the reciprocal axes of the conventional cell."], "values": {"band_gap_eV": 1.86, "gap_type": "direct", "valence_top_at": "zone-boundary point k = (0.5, 0.5, 0)", "conduction_bottom_at": "zone-boundary point k = (0.5, 0.5, 0)", "least_direct_gap_eV": 1.86, "band_gap_with_spin_orbit_eV": 1.86}, "structure": {"cell": {"a": 4.966, "b": 5.357, "c": 10.984}, "sites": [["Rb", "4i", 0, 0, 0.2893], ["Zn", "4e", 0.2361, 0, 0], ["O", "4j", 0.5, 0, 0.1304]], "relaxed_in": "r²SCAN+rVV10", "starting_structure": "a calculated one from the Open Quantum Materials Database"}, "ground_state": {"method": "r²SCAN+rVV10", "program": "dft", "energy_above_hull_meV_per_atom": 53, "band_gap_eV": 1.2, "magnetic_order": "none"}, "notes_on_the_results": {"notes": ["The valence bands are as high at a point near k = (0.5, 0.5, 0.5), to within 0.01 eV.", "Spin–orbit coupling doesn't change the gap in r²SCAN on this structure, and so is taken not to change HSE06's.", "The remaining notes are on the crystal's structure and ground state.", "The crystal's relaxation began in space group C2/m with 6 atoms in the primitive cell, and ended within 0.03 Å of the higher symmetry of space group Immm."]}, "run_times": {"this_property": ["HSE06 single point with band energies (6 atoms, 135 k-points, bands at 6 k-points): 16 s on 16 vCPUs (Intel Xeon).", "r²SCAN single point, 2 runs (6 atoms): 8 s (60 k-points) and 12 s (240 k-points) on 4 vCPUs (Intel Xeon).", "r²SCAN single point with band energies, 3 runs (6 atoms, 60 k-points): from 7 s (bands at 15 k-points) to 13 s (bands at 133 k-points) on 4 vCPUs (Intel Xeon), summing to 29 s.", "r²SCAN+SOC single point with band energies (6 atoms, 60 k-points, with a search for the band edges over many further k-points): 16 s on 16 vCPUs (Intel Xeon).", "Together these used 12 vCPU-minutes.", "Of these, the runs added for a study of the band edges with spin–orbit coupling (methods run: r²SCAN, r²SCAN+SOC) used 7.5 vCPU-minutes.", "A calculation may also rest on runs that weren't added for it."]}}